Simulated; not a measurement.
{"material": "amorphous Ti₀.₈Mg₀.₂O₁.₈ on GaN", "family": "amorphous insulators on GaN and silicon carbide", "design": {"channel": "GaN", "host": "Ti", "guest": "Mg", "share": 0.2, "nitrogen": 0}, "what": "one periodic stack of amorphous Ti₀.₈Mg₀.₂O₁.₈ and GaN(0001), with two interfaces", "formula": "Ga120Mg8Ti32H18N120O81", "method": "Quenched from the melt with the learned potential PET-MAD, and partly relaxed in r²SCAN with the channel's inner planes held. The barriers use this stack's line-up, HSE06 edges for the channel, and dielectric-dependent PBE0 edges for the vibrating glass. The channel is two mirrored halves, whose backs are capped with hydrogen and face each other across a gap.", "check_against_measurements": {"summary": "Barriers for holes were compared with 18 photoemission values from three groups, mostly of simple oxides on GaN. A change of insulator within one group's values was 0.63 eV off, against 1.03 eV for predicting no change, but among the metal oxides alone it was hardly better than predicting no change. Barriers for electrons failed the same check (1.6 eV off, no better than no change), and oxynitrides, the interface's own dipole and the other properties are unchecked.", "properties": {"barrier for holes": {"bar": "missed, with an error in a change of 0.63 eV, where 0.5 was allowed and predicting no change gives 1.03", "least_change_taken_as_resolved": "0.65 eV"}}, "failed": {"barrier for electrons": "an error in a change of 1.63 eV, against a bar of 0.50 and 1.60 for predicting no change"}}, "known_limit": "Against 12 measured cases on GaN and SiC, ten of this method's conduction edges were within about 0.8 eV, as often high as low. MgO's was about 3 eV too low, and that of an oxide of Al and Ti 1.5 eV too high. So a change in the barrier for electrons between insulators was no better than predicting none.", "caveats": ["By our own rule, a cell is partly crystallised if its cations' strongest Bragg peak is over half a perfect crystal's. Glassy ones have 0.15 to 0.4 of it, and some lie between.", "The hybrid's gaps of these glasses can miss those of real films by about 2 eV either way. Silica's is 9.9 eV against a measured 8.9 (Afanas'ev and Stesmans, 2000), and MgO's barriers on GaN are 2.3 eV for holes and 0.1 for electrons, against a measured 1.2 and 2.8 (Supardan and colleagues, 2019)."], "against_photoemission": "This very pair wasn't compared. In the check's TiO₂ on GaN, the insulator's conduction edge over the channel's valence edge is 0.53 eV above one group's measured value, and the barrier for holes is 0.34 eV above one group's measured value. This design may miss by another amount.", "quench_ps": 13.8, "partly_crystallised": false, "strongest_bragg_peak_of_the_cations": 0.34, "barriers_ev": {"electrons": 0.383, "holes": 1.411}, "r2scan_gap_at_one_k_point_ev": 2.213, "largest_force_left_ev_angstrom": 0.097, "structure_from_learned_potential": {"lattice_angstrom": [[9.567, 5.524, 0.0], [-9.567, 5.524, 0.0], [0.0, 0.0, 45.758]], "sites_fractional": [["Ga", 0.002, 0.5003, 0.6137], ["Ga", 0.17, 0.8377, 0.6155], ["Ga", 0.0027, 0.003, 0.6136], ["Ga", 0.1689, 0.3358, 0.6115], ["Ga", 0.3379, 0.6688, 0.6119], ["Ga", 0.335, 0.169, 0.6129], ["Ga", 0.5012, 0.5015, 0.6122], ["Ga", 0.6701, 0.8422, 0.6128], ["Ga", 0.4993, 0.0019, 0.6151], ["Ga", 0.6673, 0.3348, 0.6119], ["Ga", 0.8357, 0.6677, 0.6138], ["Ga", 0.838, 0.1712, 0.6144], ["N", 0.1688, 0.6697, 0.6002], ["N", 0.3327, 0.0018, 0.5995], ["N", 0.1685, 0.1685, 0.599], ["N", 0.3352, 0.5009, 0.5978], ["N", 0.5023, 0.8374, 0.5985], ["N", 0.4998, 0.3346, 0.598], ["N", 0.6694, 0.6715, 0.6005], ["N", 0.8387, 0.0057, 0.5989], ["N", 0.6689, 0.1669, 0.6002], ["N", 0.8357, 0.5007, 0.599], ["N", 0.0025, 0.8362, 0.5999], ["N", 0.0026, 0.3367, 0.5988], ["Ga", 0.1668, 0.6674, 0.5571], ["Ga", 0.3331, 0.9998, 0.557], ["Ga", 0.1669, 0.1665, 0.5565], ["Ga", 0.3336, 0.5001, 0.5559], ["Ga", 0.5005, 0.8343, 0.5565], ["Ga", 0.4995, 0.3331, 0.556], ["Ga", 0.6673, 0.6676, 0.557], ["Ga", 0.8345, 0.0012, 0.5566], ["Ga", 0.6668, 0.1659, 0.5572], ["Ga", 0.8339, 0.5001, 0.5566], ["Ga", 0.0009, 0.834, 0.5571], ["Ga", 0.9999, 0.3337, 0.5564], ["N", 0.0, 0.5, 0.5424], ["N", 0.1667, 0.8333, 0.5424], ["N", 0.0, 0.0, 0.5424], ["N", 0.1667, 0.3333, 0.5424], ["N", 0.3333, 0.6667, 0.5424], ["N", 0.3333, 0.1667, 0.5424], ["N", 0.5, 0.5, 0.5424], ["N", 0.6667, 0.8333, 0.5424], ["N", 0.5, 0.0, 0.5424], ["N", 0.6667, 0.3333, 0.5424], ["N", 0.8333, 0.6667, 0.5424], ["N", 0.8333, 0.1667, 0.5424], ["Ga", 0.0, 0.5, 0.4997], ["Ga", 0.1667, 0.8333, 0.4997], ["Ga", 0.0, 0.0, 0.4997], ["Ga", 0.1667, 0.3333, 0.4997], ["Ga", 0.3333, 0.6667, 0.4997], ["Ga", 0.3333, 0.1667, 0.4997], ["Ga", 0.5, 0.5, 0.4997], ["Ga", 0.6667, 0.8333, 0.4997], ["Ga", 0.5, 0.0, 0.4997], ["Ga", 0.6667, 0.3333, 0.4997], ["Ga", 0.8333, 0.6667, 0.4997], ["Ga", 0.8333, 0.1667, 0.4997], ["N", 0.1667, 0.6667, 0.4857], ["N", 0.3333, 1.0, 0.4857], ["N", 0.1667, 0.1667, 0.4857], ["N", 0.3333, 0.5, 0.4857], ["N", 0.5, 0.8333, 0.4857], ["N", 0.5, 0.3333, 0.4857], ["N", 0.6667, 0.6667, 0.4857], ["N", 0.8333, 1.0, 0.4857], ["N", 0.6667, 0.1667, 0.4857], ["N", 0.8333, 0.5, 0.4857], ["N", 0.0, 0.8333, 0.4857], ["N", 1.0, 0.3333, 0.4857], ["Ga", 0.1667, 0.6667, 0.4429], ["Ga", 0.3333, 1.0, 0.4429], ["Ga", 0.1667, 0.1667, 0.4429], ["Ga", 0.3333, 0.5, 0.4429], ["Ga", 0.5, 0.8333, 0.4429], ["Ga", 0.5, 0.3333, 0.4429], ["Ga", 0.6667, 0.6667, 0.4429], ["Ga", 0.8333, 1.0, 0.4429], ["Ga", 0.6667, 0.1667, 0.4429], ["Ga", 0.8333, 0.5, 0.4429], ["Ga", 0.0, 0.8333, 0.4429], ["Ga", 1.0, 0.3333, 0.4429], ["N", 0.0, 0.5, 0.4289], ["N", 0.1667, 0.8333, 0.4289], ["N", 0.0, 0.0, 0.4289], ["N", 0.1667, 0.3333, 0.4289], ["N", 0.3333, 0.6667, 0.4289], ["N", 0.3333, 0.1667, 0.4289], ["N", 0.5, 0.5, 0.4289], ["N", 0.6667, 0.8333, 0.4289], ["N", 0.5, 0.0, 0.4289], ["N", 0.6667, 0.3333, 0.4289], ["N", 0.8333, 0.6667, 0.4289], ["N", 0.8333, 0.1667, 0.4289], ["Ga", 0.0, 0.5, 0.3861], ["Ga", 0.1667, 0.8333, 0.3861], ["Ga", 0.0, 0.0, 0.3861], ["Ga", 0.1667, 0.3333, 0.3861], ["Ga", 0.3333, 0.6667, 0.3861], ["Ga", 0.3333, 0.1667, 0.3861], ["Ga", 0.5, 0.5, 0.3861], ["Ga", 0.6667, 0.8333, 0.3861], ["Ga", 0.5, 0.0, 0.3861], ["Ga", 0.6667, 0.3333, 0.3861], ["Ga", 0.8333, 0.6667, 0.3861], ["Ga", 0.8333, 0.1667, 0.3861], ["N", 0.1667, 0.6667, 0.3721], ["N", 0.3333, 1.0, 0.3721], ["N", 0.1667, 0.1667, 0.3721], ["N", 0.3333, 0.5, 0.3721], ["N", 0.5, 0.8333, 0.3721], ["N", 0.5, 0.3333, 0.3721], ["N", 0.6667, 0.6667, 0.3721], ["N", 0.8333, 1.0, 0.3721], ["N", 0.6667, 0.1667, 0.3721], ["N", 0.8333, 0.5, 0.3721], ["N", 0.0, 0.8333, 0.3721], ["N", 1.0, 0.3333, 0.3721], ["H", 0.3333, 1.0, 0.3499], ["H", 0.1667, 0.1667, 0.3499], ["H", 0.3333, 0.5, 0.3499], ["H", 0.5, 0.8333, 0.3499], ["H", 0.6667, 0.6667, 0.3499], ["H", 0.6667, 0.1667, 0.3499], ["H", 0.8333, 0.5, 0.3499], ["H", 0.0, 0.8333, 0.3499], ["H", 1.0, 0.3333, 0.3499], ["Ga", 0.998, 0.4994, 0.0002], ["Ga", 0.1633, 0.8343, 0.0005], ["Ga", 0.9979, 0.9987, 0.0021], ["Ga", 0.1659, 0.3343, 0.9959], ["Ga", 0.334, 0.6677, 0.9983], ["Ga", 0.3359, 0.1677, 0.9996], ["Ga", 0.504, 0.5032, 0.9969], ["Ga", 0.6668, 0.8346, 0.0019], ["Ga", 0.4988, 0.9972, 0.0014], ["Ga", 0.666, 0.3335, 0.0025], ["Ga", 0.8315, 0.668, 0.9994], ["Ga", 0.8341, 0.1668, 0.001], ["N", 0.1669, 0.6669, 0.0128], ["N", 0.3324, 0.9993, 0.0141], ["N", 0.169, 0.1694, 0.0126], ["N", 0.3345, 0.5002, 0.0113], ["N", 0.4971, 0.8312, 0.0145], ["N", 0.5, 0.3372, 0.0138], ["N", 0.6659, 0.6673, 0.0139], ["N", 0.8311, 0.0011, 0.015], ["N", 0.6656, 0.1642, 0.0149], ["N", 0.833, 0.5026, 0.014], ["N", 0.9963, 0.8311, 0.0154], ["N", 0.0017, 0.3341, 0.014], ["Ga", 0.1672, 0.6667, 0.0561], ["Ga", 0.3331, 0.0001, 0.0567], ["Ga", 0.1676, 0.1682, 0.0559], ["Ga", 0.3336, 0.4996, 0.0551], ["Ga", 0.4991, 0.8326, 0.057], ["Ga", 0.4997, 0.3345, 0.0565], ["Ga", 0.6664, 0.6659, 0.0565], ["Ga", 0.8329, 0.0003, 0.0573], ["Ga", 0.6668, 0.166, 0.0572], ["Ga", 0.834, 0.5012, 0.0568], ["Ga", 0.9992, 0.8325, 0.0572], ["Ga", 0.0011, 0.3335, 0.0564], ["N", 0.0, 0.5, 0.0707], ["N", 0.1667, 0.8333, 0.0707], ["N", 0.0, 0.0, 0.0707], ["N", 0.1667, 0.3333, 0.0707], ["N", 0.3333, 0.6667, 0.0707], ["N", 0.3333, 0.1667, 0.0707], ["N", 0.5, 0.5, 0.0707], ["N", 0.6667, 0.8333, 0.0707], ["N", 0.5, 0.0, 0.0707], ["N", 0.6667, 0.3333, 0.0707], ["N", 0.8333, 0.6667, 0.0707], ["N", 0.8333, 0.1667, 0.0707], ["Ga", 0.0, 0.5, 0.1135], ["Ga", 0.1667, 0.8333, 0.1135], ["Ga", 0.0, 0.0, 0.1135], ["Ga", 0.1667, 0.3333, 0.1135], ["Ga", 0.3333, 0.6667, 0.1135], ["Ga", 0.3333, 0.1667, 0.1135], ["Ga", 0.5, 0.5, 0.1135], ["Ga", 0.6667, 0.8333, 0.1135], ["Ga", 0.5, 0.0, 0.1135], ["Ga", 0.6667, 0.3333, 0.1135], ["Ga", 0.8333, 0.6667, 0.1135], ["Ga", 0.8333, 0.1667, 0.1135], ["N", 0.1667, 0.6667, 0.1275], ["N", 0.3333, 1.0, 0.1275], ["N", 0.1667, 0.1667, 0.1275], ["N", 0.3333, 0.5, 0.1275], ["N", 0.5, 0.8333, 0.1275], ["N", 0.5, 0.3333, 0.1275], ["N", 0.6667, 0.6667, 0.1275], ["N", 0.8333, 1.0, 0.1275], ["N", 0.6667, 0.1667, 0.1275], ["N", 0.8333, 0.5, 0.1275], ["N", 0.0, 0.8333, 0.1275], ["N", 1.0, 0.3333, 0.1275], ["Ga", 0.1667, 0.6667, 0.1703], ["Ga", 0.3333, 1.0, 0.1703], ["Ga", 0.1667, 0.1667, 0.1703], ["Ga", 0.3333, 0.5, 0.1703], ["Ga", 0.5, 0.8333, 0.1703], ["Ga", 0.5, 0.3333, 0.1703], ["Ga", 0.6667, 0.6667, 0.1703], ["Ga", 0.8333, 1.0, 0.1703], ["Ga", 0.6667, 0.1667, 0.1703], ["Ga", 0.8333, 0.5, 0.1703], ["Ga", 0.0, 0.8333, 0.1703], ["Ga", 1.0, 0.3333, 0.1703], ["N", 0.0, 0.5, 0.1843], ["N", 0.1667, 0.8333, 0.1843], ["N", 0.0, 0.0, 0.1843], ["N", 0.1667, 0.3333, 0.1843], ["N", 0.3333, 0.6667, 0.1843], ["N", 0.3333, 0.1667, 0.1843], ["N", 0.5, 0.5, 0.1843], ["N", 0.6667, 0.8333, 0.1843], ["N", 0.5, 0.0, 0.1843], ["N", 0.6667, 0.3333, 0.1843], ["N", 0.8333, 0.6667, 0.1843], ["N", 0.8333, 0.1667, 0.1843], ["Ga", 0.0, 0.5, 0.227], ["Ga", 0.1667, 0.8333, 0.227], ["Ga", 0.0, 0.0, 0.227], ["Ga", 0.1667, 0.3333, 0.227], ["Ga", 0.3333, 0.6667, 0.227], ["Ga", 0.3333, 0.1667, 0.227], ["Ga", 0.5, 0.5, 0.227], ["Ga", 0.6667, 0.8333, 0.227], ["Ga", 0.5, 0.0, 0.227], ["Ga", 0.6667, 0.3333, 0.227], ["Ga", 0.8333, 0.6667, 0.227], ["Ga", 0.8333, 0.1667, 0.227], ["N", 0.1667, 0.6667, 0.241], ["N", 0.3333, 1.0, 0.241], ["N", 0.1667, 0.1667, 0.241], ["N", 0.3333, 0.5, 0.241], ["N", 0.5, 0.8333, 0.241], ["N", 0.5, 0.3333, 0.241], ["N", 0.6667, 0.6667, 0.241], ["N", 0.8333, 1.0, 0.241], ["N", 0.6667, 0.1667, 0.241], ["N", 0.8333, 0.5, 0.241], ["N", 0.0, 0.8333, 0.241], ["N", 1.0, 0.3333, 0.241], ["H", 0.3333, 1.0, 0.2633], ["H", 0.1667, 0.1667, 0.2633], ["H", 0.3333, 0.5, 0.2633], ["H", 0.5, 0.8333, 0.2633], ["H", 0.6667, 0.6667, 0.2633], ["H", 0.6667, 0.1667, 0.2633], ["H", 0.8333, 0.5, 0.2633], ["H", 0.0, 0.8333, 0.2633], ["H", 1.0, 0.3333, 0.2633], ["O", 0.4654, 0.9881, 0.8528], ["O", 0.8554, 0.6565, 0.653], ["Ti", 0.7578, 0.358, 0.7884], ["O", 0.1499, 0.6955, 0.8448], ["O", 0.481, 0.653, 0.7015], ["Ti", 0.5268, 0.9988, 0.8154], ["Ti", 0.594, 0.3184, 0.7314], ["O", 0.9816, 0.4811, 0.9597], ["O", 0.7443, 0.0499, 0.7033], ["O", 0.1624, 0.587, 0.7501], ["Ti", 0.5068, 0.8173, 0.9387], ["O", 0.0836, 0.8896, 0.812], ["O", 0.382, 0.6068, 0.8499], ["O", 0.6902, 0.2283, 0.7484], ["Ti", 0.8354, 0.9999, 0.6775], ["Ti", 0.5139, 0.1501, 0.9429], ["Mg", 0.6908, 0.5877, 0.7837], ["Ti", 0.0033, 0.341, 0.6802], ["O", 0.2081, 0.5954, 0.8972], ["O", 0.3277, 0.1698, 0.6542], ["O", 0.1809, 0.3467, 0.6525], ["O", 0.1525, 0.3364, 0.9559], ["O", 0.7757, 0.7879, 0.7989], ["O", 0.3405, 0.8815, 0.8009], ["O", 0.3742, 0.6559, 0.6507], ["O", 0.9632, 0.2334, 0.7593], ["Ti", 0.5043, 0.3327, 0.6734], ["O", 0.4441, 0.7442, 0.7558], ["Ti", 0.995, 0.848, 0.9414], ["O", 0.9118, 0.3491, 0.7115], ["O", 0.3011, 0.2201, 0.8777], ["O", 0.7899, 0.8267, 0.695], ["Ti", 0.3345, 0.4976, 0.6734], ["O", 0.9804, 0.6516, 0.7086], ["Ti", 0.0023, 0.6626, 0.6712], ["O", 0.3266, 0.3371, 0.6972], ["O", 0.8213, 0.8342, 0.9164], ["O", 0.6749, 0.3088, 0.9627], ["O", 0.6866, 0.9, 0.6516], ["O", 0.732, 0.8433, 0.8589], ["O", 0.0072, 0.4995, 0.6551], ["Ti", 0.6239, 0.8126, 0.7733], ["O", 0.8736, 0.7099, 0.8515], ["Ti", 0.9311, 0.258, 0.8781], ["Mg", 0.5, 0.8399, 0.6723], ["Ti", 0.8357, 0.32, 0.9425], ["O", 0.3212, 0.0948, 0.8261], ["O", 0.0238, 0.1866, 0.6963], ["O", 0.128, 0.8415, 0.9616], ["O", 0.1634, 0.1144, 0.7688], ["Ti", 0.4137, 0.2722, 0.847], ["O", 0.9999, 0.7315, 0.9097], ["O", 0.3409, 0.6825, 0.9565], ["Ti", 0.3776, 0.4931, 0.8174], ["Ti", 0.165, 0.1648, 0.6784], ["O", 0.6427, 0.1778, 0.804], ["O", 0.2019, 0.5068, 0.697], ["O", 0.4663, 0.9771, 0.6536], ["Ti", 0.0046, 0.693, 0.8733], ["O", 0.5794, 0.8734, 0.8078], ["O", 0.7407, 0.47, 0.7578], ["O", 0.8748, 0.4939, 0.8707], ["O", 0.5447, 0.5267, 0.9569], ["Ti", 0.6562, 0.6627, 0.7096], ["Ti", 0.1091, 0.4095, 0.7688], ["Mg", 0.2952, 0.7005, 0.7847], ["Ti", 0.1596, 0.0989, 0.8072], ["O", 0.6384, 0.829, 0.9615], ["O", 0.01, 0.0266, 0.6542], ["O", 0.7546, 0.1635, 0.8622], ["O", 0.8266, 0.6855, 0.9583], ["O", 0.1585, 0.8285, 0.6565], ["O", 0.5028, 0.9902, 0.9594], ["O", 0.9397, 0.4324, 0.7815], ["Ti", 0.5933, 0.1056, 0.8828], ["O", 0.443, 0.2873, 0.7523], ["O", 0.2234, 0.5088, 0.8018], ["O", 0.993, 0.0509, 0.8255], ["O", 0.5552, 0.7151, 0.9109], ["O", 0.4157, 0.069, 0.9071], ["O", 0.1166, 0.0303, 0.9195], ["Ti", 0.2264, 0.8921, 0.8307], ["O", 0.3498, 0.8161, 0.7037], ["O", 0.0785, 0.375, 0.856], ["O", 0.4995, 0.1994, 0.7014], ["O", 0.5133, 0.4694, 0.8455], ["Mg", 0.9455, 0.5175, 0.7387], ["O", 0.386, 0.1747, 0.9605], ["Ti", 0.2689, 0.2357, 0.7383], ["O", 0.6719, 0.6926, 0.7474], ["Mg", 0.3329, 0.9878, 0.6799], ["O", 0.1991, 0.0828, 0.7086], ["O", 0.2885, 0.2958, 0.8177], ["O", 0.6769, 0.231, 0.9141], ["Mg", 0.0233, 0.1498, 0.9382], ["O", 0.6316, 0.3337, 0.6508], ["Ti", 0.6696, 0.6407, 0.9306], ["Ti", 0.8023, 0.153, 0.7378], ["O", 0.5805, 0.2848, 0.8616], ["O", 0.8458, 0.1794, 0.9598], ["O", 0.6227, 0.4708, 0.7048], ["Ti", 0.7141, 0.4784, 0.8586], ["O", 0.963, 0.353, 0.9115], ["O", 0.5107, 0.584, 0.7928], ["O", 0.2372, 0.3765, 0.7508], ["O", 0.7282, 0.47, 0.8156], ["Mg", 0.5541, 0.6372, 0.8714], ["Ti", 0.2027, 0.5666, 0.8604], ["Ti", 0.3246, 0.6684, 0.7223], ["O", 0.7218, 0.9789, 0.7578], ["Mg", 0.1567, 0.5064, 0.937], ["O", 0.1602, 0.9061, 0.8691], ["Ti", 0.2452, 0.0508, 0.8952], ["Ti", 0.7559, 0.9228, 0.8951], ["O", 0.4835, 0.4777, 0.6527], ["Ti", 0.8728, 0.8602, 0.8306], ["O", 0.6061, 0.9617, 0.9051], ["O", 0.919, 0.0999, 0.8968], ["O", 0.664, 0.5549, 0.8945], ["O", 0.9707, 0.9842, 0.9629], ["O", 0.8775, 0.1977, 0.6541]]}, "structure_after_r2scan": {"lattice_angstrom": [[9.567, 5.524, 0.0], [-9.567, 5.524, 0.0], [0.0, 0.0, 45.758]], "sites_fractional": [["Ga", 0.0011, 0.4989, 0.6138], ["Ga", 0.1693, 0.8361, 0.6152], ["Ga", 0.0015, 0.0015, 0.6134], ["Ga", 0.1683, 0.3348, 0.6112], ["Ga", 0.3371, 0.6671, 0.6118], ["Ga", 0.334, 0.1674, 0.6127], ["Ga", 0.5009, 0.5, 0.6122], ["Ga", 0.6695, 0.8406, 0.6126], ["Ga", 0.4987, 0.0003, 0.6152], ["Ga", 0.6666, 0.3336, 0.6119], ["Ga", 0.8359, 0.6666, 0.6139], ["Ga", 0.8376, 0.1705, 0.6145], ["N", 0.1681, 0.6682, 0.6003], ["N", 0.3327, 0.0007, 0.5995], ["N", 0.1675, 0.1672, 0.5991], ["N", 0.3352, 0.4997, 0.5978], ["N", 0.5017, 0.836, 0.5987], ["N", 0.4993, 0.3334, 0.5981], ["N", 0.6692, 0.67, 0.6006], ["N", 0.8378, 0.0048, 0.599], ["N", 0.6684, 0.1659, 0.6003], ["N", 0.8352, 0.4996, 0.5991], ["N", 0.0022, 0.8353, 0.5999], ["N", 0.0021, 0.3357, 0.5989], ["Ga", 0.1666, 0.6672, 0.5571], ["Ga", 0.3332, 0.9996, 0.557], ["Ga", 0.1668, 0.1664, 0.5564], ["Ga", 0.3337, 0.5, 0.5558], ["Ga", 0.5004, 0.8343, 0.5565], ["Ga", 0.4995, 0.333, 0.556], ["Ga", 0.6674, 0.6674, 0.557], ["Ga", 0.8343, 0.0012, 0.5566], ["Ga", 0.6667, 0.1658, 0.5572], ["Ga", 0.8338, 0.5, 0.5566], ["Ga", 0.0008, 0.8339, 0.5571], ["Ga", 0.9998, 0.3337, 0.5564], ["N", 0.0, 0.5, 0.5424], ["N", 0.1667, 0.8333, 0.5424], ["N", 0.0, 0.0, 0.5424], ["N", 0.1667, 0.3333, 0.5424], ["N", 0.3333, 0.6667, 0.5424], ["N", 0.3333, 0.1667, 0.5424], ["N", 0.5, 0.5, 0.5424], ["N", 0.6667, 0.8333, 0.5424], ["N", 0.5, 0.0, 0.5424], ["N", 0.6667, 0.3333, 0.5424], ["N", 0.8333, 0.6667, 0.5424], ["N", 0.8333, 0.1667, 0.5424], ["Ga", 0.0, 0.5, 0.4997], ["Ga", 0.1667, 0.8333, 0.4997], ["Ga", 0.0, 0.0, 0.4997], ["Ga", 0.1667, 0.3333, 0.4997], ["Ga", 0.3333, 0.6667, 0.4997], ["Ga", 0.3333, 0.1667, 0.4997], ["Ga", 0.5, 0.5, 0.4997], ["Ga", 0.6667, 0.8333, 0.4997], ["Ga", 0.5, 0.0, 0.4997], ["Ga", 0.6667, 0.3333, 0.4997], ["Ga", 0.8333, 0.6667, 0.4997], ["Ga", 0.8333, 0.1667, 0.4997], ["N", 0.1667, 0.6667, 0.4857], ["N", 0.3333, 1.0, 0.4857], ["N", 0.1667, 0.1667, 0.4857], ["N", 0.3333, 0.5, 0.4857], ["N", 0.5, 0.8333, 0.4857], ["N", 0.5, 0.3333, 0.4857], ["N", 0.6667, 0.6667, 0.4857], ["N", 0.8333, 1.0, 0.4857], ["N", 0.6667, 0.1667, 0.4857], ["N", 0.8333, 0.5, 0.4857], ["N", 0.0, 0.8333, 0.4857], ["N", 1.0, 0.3333, 0.4857], ["Ga", 0.1667, 0.6667, 0.4429], ["Ga", 0.3333, 1.0, 0.4429], ["Ga", 0.1667, 0.1667, 0.4429], ["Ga", 0.3333, 0.5, 0.4429], ["Ga", 0.5, 0.8333, 0.4429], ["Ga", 0.5, 0.3333, 0.4429], ["Ga", 0.6667, 0.6667, 0.4429], ["Ga", 0.8333, 1.0, 0.4429], ["Ga", 0.6667, 0.1667, 0.4429], ["Ga", 0.8333, 0.5, 0.4429], ["Ga", 0.0, 0.8333, 0.4429], ["Ga", 1.0, 0.3333, 0.4429], ["N", 0.0, 0.5, 0.4289], ["N", 0.1667, 0.8333, 0.4289], ["N", 0.0, 0.0, 0.4289], ["N", 0.1667, 0.3333, 0.4289], ["N", 0.3333, 0.6667, 0.4289], ["N", 0.3333, 0.1667, 0.4289], ["N", 0.5, 0.5, 0.4289], ["N", 0.6667, 0.8333, 0.4289], ["N", 0.5, 0.0, 0.4289], ["N", 0.6667, 0.3333, 0.4289], ["N", 0.8333, 0.6667, 0.4289], ["N", 0.8333, 0.1667, 0.4289], ["Ga", 0.0, 0.5, 0.3861], ["Ga", 0.1667, 0.8333, 0.3861], ["Ga", 0.0, 0.0, 0.3861], ["Ga", 0.1667, 0.3333, 0.3861], ["Ga", 0.3333, 0.6667, 0.3861], ["Ga", 0.3333, 0.1667, 0.3861], ["Ga", 0.5, 0.5, 0.3861], ["Ga", 0.6667, 0.8333, 0.3861], ["Ga", 0.5, 0.0, 0.3861], ["Ga", 0.6667, 0.3333, 0.3861], ["Ga", 0.8333, 0.6667, 0.3861], ["Ga", 0.8333, 0.1667, 0.3861], ["N", 0.1667, 0.6667, 0.3721], ["N", 0.3333, 1.0, 0.3721], ["N", 0.1667, 0.1667, 0.3721], ["N", 0.3333, 0.5, 0.3721], ["N", 0.5, 0.8333, 0.3721], ["N", 0.5, 0.3333, 0.3721], ["N", 0.6667, 0.6667, 0.3721], ["N", 0.8333, 1.0, 0.3721], ["N", 0.6667, 0.1667, 0.3721], ["N", 0.8333, 0.5, 0.3721], ["N", 0.0, 0.8333, 0.3721], ["N", 1.0, 0.3333, 0.3721], ["H", 0.3333, 1.0, 0.3499], ["H", 0.1667, 0.1667, 0.3499], ["H", 0.3333, 0.5, 0.3499], ["H", 0.5, 0.8333, 0.3499], ["H", 0.6667, 0.6667, 0.3499], ["H", 0.6667, 0.1667, 0.3499], ["H", 0.8333, 0.5, 0.3499], ["H", 0.0, 0.8333, 0.3499], ["H", 1.0, 0.3333, 0.3499], ["Ga", 0.9967, 0.4973, 0.0002], ["Ga", 0.1622, 0.8323, 0.0006], ["Ga", 0.997, 0.9966, 0.0021], ["Ga", 0.165, 0.332, 0.9962], ["Ga", 0.3329, 0.666, 0.9985], ["Ga", 0.3356, 0.1659, 0.9995], ["Ga", 0.5031, 0.5016, 0.9972], ["Ga", 0.6656, 0.8329, 0.0017], ["Ga", 0.4983, 0.9955, 0.0012], ["Ga", 0.6652, 0.3316, 0.0022], ["Ga", 0.8302, 0.6666, 0.9994], ["Ga", 0.8334, 0.1654, 0.001], ["N", 0.1658, 0.665, 0.0129], ["N", 0.3318, 0.9974, 0.014], ["N", 0.1684, 0.1673, 0.0126], ["N", 0.3338, 0.4987, 0.0116], ["N", 0.4964, 0.8298, 0.0146], ["N", 0.4996, 0.3355, 0.0138], ["N", 0.6652, 0.6662, 0.0141], ["N", 0.8304, 0.9994, 0.015], ["N", 0.6649, 0.1629, 0.0149], ["N", 0.832, 0.501, 0.0139], ["N", 0.9955, 0.8295, 0.0154], ["N", 0.0009, 0.3325, 0.0141], ["Ga", 0.1669, 0.6665, 0.0561], ["Ga", 0.333, 0.9998, 0.0567], ["Ga", 0.1675, 0.168, 0.0559], ["Ga", 0.3334, 0.4994, 0.0552], ["Ga", 0.499, 0.8325, 0.057], ["Ga", 0.4996, 0.3343, 0.0565], ["Ga", 0.6664, 0.6659, 0.0565], ["Ga", 0.8328, 0.0001, 0.0573], ["Ga", 0.6667, 0.1659, 0.0572], ["Ga", 0.8337, 0.501, 0.0567], ["Ga", 0.999, 0.8323, 0.0572], ["Ga", 0.001, 0.3334, 0.0564], ["N", 0.0, 0.5, 0.0707], ["N", 0.1667, 0.8333, 0.0707], ["N", 0.0, 0.0, 0.0707], ["N", 0.1667, 0.3333, 0.0707], ["N", 0.3333, 0.6667, 0.0707], ["N", 0.3333, 0.1667, 0.0707], ["N", 0.5, 0.5, 0.0707], ["N", 0.6667, 0.8333, 0.0707], ["N", 0.5, 0.0, 0.0707], ["N", 0.6667, 0.3333, 0.0707], ["N", 0.8333, 0.6667, 0.0707], ["N", 0.8333, 0.1667, 0.0707], ["Ga", 0.0, 0.5, 0.1135], ["Ga", 0.1667, 0.8333, 0.1135], ["Ga", 0.0, 0.0, 0.1135], ["Ga", 0.1667, 0.3333, 0.1135], ["Ga", 0.3333, 0.6667, 0.1135], ["Ga", 0.3333, 0.1667, 0.1135], ["Ga", 0.5, 0.5, 0.1135], ["Ga", 0.6667, 0.8333, 0.1135], ["Ga", 0.5, 0.0, 0.1135], ["Ga", 0.6667, 0.3333, 0.1135], ["Ga", 0.8333, 0.6667, 0.1135], ["Ga", 0.8333, 0.1667, 0.1135], ["N", 0.1667, 0.6667, 0.1275], ["N", 0.3333, 1.0, 0.1275], ["N", 0.1667, 0.1667, 0.1275], ["N", 0.3333, 0.5, 0.1275], ["N", 0.5, 0.8333, 0.1275], ["N", 0.5, 0.3333, 0.1275], ["N", 0.6667, 0.6667, 0.1275], ["N", 0.8333, 1.0, 0.1275], ["N", 0.6667, 0.1667, 0.1275], ["N", 0.8333, 0.5, 0.1275], ["N", 0.0, 0.8333, 0.1275], ["N", 1.0, 0.3333, 0.1275], ["Ga", 0.1667, 0.6667, 0.1703], ["Ga", 0.3333, 1.0, 0.1703], ["Ga", 0.1667, 0.1667, 0.1703], ["Ga", 0.3333, 0.5, 0.1703], ["Ga", 0.5, 0.8333, 0.1703], ["Ga", 0.5, 0.3333, 0.1703], ["Ga", 0.6667, 0.6667, 0.1703], ["Ga", 0.8333, 1.0, 0.1703], ["Ga", 0.6667, 0.1667, 0.1703], ["Ga", 0.8333, 0.5, 0.1703], ["Ga", 0.0, 0.8333, 0.1703], ["Ga", 1.0, 0.3333, 0.1703], ["N", 0.0, 0.5, 0.1843], ["N", 0.1667, 0.8333, 0.1843], ["N", 0.0, 0.0, 0.1843], ["N", 0.1667, 0.3333, 0.1843], ["N", 0.3333, 0.6667, 0.1843], ["N", 0.3333, 0.1667, 0.1843], ["N", 0.5, 0.5, 0.1843], ["N", 0.6667, 0.8333, 0.1843], ["N", 0.5, 0.0, 0.1843], ["N", 0.6667, 0.3333, 0.1843], ["N", 0.8333, 0.6667, 0.1843], ["N", 0.8333, 0.1667, 0.1843], ["Ga", 0.0, 0.5, 0.227], ["Ga", 0.1667, 0.8333, 0.227], ["Ga", 0.0, 0.0, 0.227], ["Ga", 0.1667, 0.3333, 0.227], ["Ga", 0.3333, 0.6667, 0.227], ["Ga", 0.3333, 0.1667, 0.227], ["Ga", 0.5, 0.5, 0.227], ["Ga", 0.6667, 0.8333, 0.227], ["Ga", 0.5, 0.0, 0.227], ["Ga", 0.6667, 0.3333, 0.227], ["Ga", 0.8333, 0.6667, 0.227], ["Ga", 0.8333, 0.1667, 0.227], ["N", 0.1667, 0.6667, 0.241], ["N", 0.3333, 1.0, 0.241], ["N", 0.1667, 0.1667, 0.241], ["N", 0.3333, 0.5, 0.241], ["N", 0.5, 0.8333, 0.241], ["N", 0.5, 0.3333, 0.241], ["N", 0.6667, 0.6667, 0.241], ["N", 0.8333, 1.0, 0.241], ["N", 0.6667, 0.1667, 0.241], ["N", 0.8333, 0.5, 0.241], ["N", 0.0, 0.8333, 0.241], ["N", 1.0, 0.3333, 0.241], ["H", 0.3333, 1.0, 0.2633], ["H", 0.1667, 0.1667, 0.2633], ["H", 0.3333, 0.5, 0.2633], ["H", 0.5, 0.8333, 0.2633], ["H", 0.6667, 0.6667, 0.2633], ["H", 0.6667, 0.1667, 0.2633], ["H", 0.8333, 0.5, 0.2633], ["H", 0.0, 0.8333, 0.2633], ["H", 1.0, 0.3333, 0.2633], ["O", 0.4649, 0.9798, 0.8527], ["O", 0.8557, 0.6558, 0.6533], ["Ti", 0.751, 0.3484, 0.7881], ["O", 0.1434, 0.6869, 0.845], ["O", 0.4768, 0.6451, 0.7016], ["Ti", 0.5212, 0.9884, 0.8149], ["Ti", 0.5883, 0.3109, 0.7312], ["O", 0.979, 0.4743, 0.9599], ["O", 0.7464, 0.0465, 0.7033], ["O", 0.1556, 0.5783, 0.7498], ["Ti", 0.5031, 0.808, 0.9383], ["O", 0.0747, 0.88, 0.8119], ["O", 0.3772, 0.6003, 0.8498], ["O", 0.6821, 0.2192, 0.7482], ["Ti", 0.8317, 0.991, 0.677], ["Ti", 0.5117, 0.1441, 0.9428], ["Mg", 0.6832, 0.5777, 0.7836], ["Ti", 0.9991, 0.3362, 0.6803], ["O", 0.2064, 0.5929, 0.8979], ["O", 0.3255, 0.1671, 0.654], ["O", 0.1778, 0.3433, 0.6522], ["O", 0.1503, 0.331, 0.9562], ["O", 0.7686, 0.779, 0.7988], ["O", 0.3338, 0.8707, 0.801], ["O", 0.3694, 0.6515, 0.6508], ["O", 0.9574, 0.2209, 0.7596], ["Ti", 0.5019, 0.3282, 0.673], ["O", 0.4358, 0.7321, 0.7565], ["Ti", 0.9919, 0.841, 0.9415], ["O", 0.9081, 0.3426, 0.7121], ["O", 0.2985, 0.2117, 0.8779], ["O", 0.7864, 0.8211, 0.6957], ["Ti", 0.3309, 0.4932, 0.6729], ["O", 0.9795, 0.6487, 0.7084], ["Ti", 0.0028, 0.6609, 0.671], ["O", 0.3232, 0.3326, 0.6971], ["O", 0.8137, 0.8283, 0.9169], ["O", 0.6732, 0.3042, 0.9625], ["O", 0.6825, 0.8917, 0.6519], ["O", 0.7298, 0.8367, 0.859], ["O", 0.0054, 0.4966, 0.6553], ["Ti", 0.6169, 0.8029, 0.7735], ["O", 0.8689, 0.7026, 0.8511], ["Ti", 0.9319, 0.2509, 0.8783], ["Mg", 0.4954, 0.8336, 0.6722], ["Ti", 0.8331, 0.3139, 0.9424], ["O", 0.3145, 0.0848, 0.8259], ["O", 0.0262, 0.1875, 0.6965], ["O", 0.1243, 0.8336, 0.9617], ["O", 0.1605, 0.1087, 0.7688], ["Ti", 0.4082, 0.2634, 0.8468], ["O", 0.9951, 0.7275, 0.9094], ["O", 0.3382, 0.677, 0.9569], ["Ti", 0.3695, 0.4835, 0.8175], ["Ti", 0.1625, 0.162, 0.6783], ["O", 0.6376, 0.1681, 0.8039], ["O", 0.1983, 0.5004, 0.6971], ["O", 0.4666, 0.9744, 0.6538], ["Ti", 0.9979, 0.6839, 0.8731], ["O", 0.5743, 0.8628, 0.8084], ["O", 0.7347, 0.462, 0.7576], ["O", 0.8689, 0.4878, 0.871], ["O", 0.5419, 0.5218, 0.9573], ["Ti", 0.6511, 0.6555, 0.7096], ["Ti", 0.1019, 0.3985, 0.7679], ["Mg", 0.2843, 0.6891, 0.7844], ["Ti", 0.1538, 0.0905, 0.807], ["O", 0.6349, 0.8234, 0.9615], ["O", 0.0052, 0.0231, 0.6543], ["O", 0.7549, 0.1572, 0.8629], ["O", 0.8241, 0.6824, 0.9586], ["O", 0.1589, 0.827, 0.6563], ["O", 0.5022, 0.9867, 0.9596], ["O", 0.9325, 0.423, 0.7811], ["Ti", 0.5906, 0.0981, 0.8825], ["O", 0.4383, 0.2811, 0.7525], ["O", 0.2163, 0.4978, 0.8012], ["O", 0.9884, 0.0438, 0.8259], ["O", 0.5457, 0.7027, 0.9113], ["O", 0.4137, 0.0596, 0.907], ["O", 0.1155, 0.0227, 0.9196], ["Ti", 0.2188, 0.8831, 0.8301], ["O", 0.3476, 0.8086, 0.7039], ["O", 0.0799, 0.3711, 0.8567], ["O", 0.4921, 0.1926, 0.7012], ["O", 0.5074, 0.4608, 0.8459], ["Mg", 0.941, 0.5123, 0.7382], ["O", 0.3836, 0.1684, 0.9606], ["Ti", 0.2652, 0.2294, 0.7377], ["O", 0.6639, 0.683, 0.7474], ["Mg", 0.3322, 0.9871, 0.6792], ["O", 0.195, 0.0776, 0.7085], ["O", 0.2824, 0.2863, 0.8181], ["O", 0.6731, 0.2234, 0.9142], ["Mg", 0.0275, 0.1442, 0.9378], ["O", 0.6313, 0.3315, 0.651], ["Ti", 0.6644, 0.6344, 0.9305], ["Ti", 0.7961, 0.1449, 0.738], ["O", 0.5746, 0.2752, 0.8618], ["O", 0.8425, 0.1745, 0.9599], ["O", 0.6173, 0.4636, 0.7048], ["Ti", 0.7063, 0.4692, 0.8585], ["O", 0.9616, 0.3469, 0.9114], ["O", 0.5039, 0.5742, 0.7932], ["O", 0.233, 0.3706, 0.75], ["O", 0.7195, 0.4591, 0.8156], ["Mg", 0.5506, 0.6319, 0.8711], ["Ti", 0.2002, 0.562, 0.861], ["Ti", 0.3198, 0.6597, 0.7223], ["O", 0.7105, 0.9703, 0.7579], ["Mg", 0.153, 0.499, 0.937], ["O", 0.1575, 0.8988, 0.8688], ["Ti", 0.2436, 0.0422, 0.8951], ["Ti", 0.7568, 0.921, 0.8947], ["O", 0.4804, 0.4738, 0.6527], ["Ti", 0.8688, 0.8525, 0.8302], ["O", 0.6053, 0.9542, 0.9048], ["O", 0.9232, 0.095, 0.8969], ["O", 0.66, 0.5481, 0.8946], ["O", 0.9709, 0.9801, 0.963], ["O", 0.8742, 0.1936, 0.6544]]}, "definitions": "The barrier for holes is the channel's valence edge less the insulator's, and that for electrons is the insulator's conduction edge less the channel's. By our own rule, the glass's valence edge passes over one filled level for every 20 anions, which in oxides usually puts it 0.2 to 0.7 eV under the highest, and with nitrogen can put it further. Its conduction edge passes over up to as many empty levels that are spread over fewer than ten atoms.", "run_times": ["r²SCAN and HSE06 on the channel's crystal (4 atoms): 11 s on 16 vCPUs (Intel Xeon).", "melt, quench and vibrations of the glass with PET-MAD, 6 runs (112 atoms): 972 to 2,424 s each on 4 vCPUs (AMD EPYC, Intel Xeon).", "r²SCAN relaxation of the glass in the DFT code, 6 runs (112 atoms): 148 to 806 s each on 16 vCPUs (AMD EPYC).", "levels of the glass in the DFT code, once with HSE06 and twice with dielectric-dependent PBE0, 6 runs (112 atoms): 353 to 775 s each on 16 vCPUs (AMD EPYC, Intel Xeon).", "melt and quench of the insulator on the channel with PET-MAD, 10 runs (289 atoms): 907 to 1,509 s each on 16 vCPUs (AMD EPYC, Intel Xeon).", "r²SCAN relaxation of the stack in the DFT code, 10 runs (379 atoms): 307 to 1,224 s each on 16 vCPUs (AMD EPYC, Intel Xeon)."]}